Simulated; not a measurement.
{"material": "amorphous Sn₂₉Zn₂₉In₂₈Ge₁₄ oxide", "nominal_atomic_percent": {"Ge": 5.45, "In": 10.89, "O": 61.09, "Sn": 11.28, "Zn": 11.28}, "how_its_cells_were_made": "The learned potential PET-MAD-S 1.6 cooled 6 melts of about 101 atoms (starting temperature 3100 to 4000 K) at 68 to 88 K/ps, with its pressure corrected to DFT's, to 45% of their starting temperature, and then to 300 K in a few ps. VASP, in r²SCAN+rVV10 without spin, then relaxed each glass's atoms and volume at 0 K. Springs kept the hot anions from pairing. So fast a quench leaves more disorder than a real glass has, and the composition may really crystallise or unmix.", "cells": 6, "density": {"method": "The volume that VASP's r²SCAN+rVV10 gave after the learned potential's quench.", "known_error": "It was 4% from the measured density (root mean square) in 45 oxide glasses and dense films.", "g_per_cm3": 6.13}, "thermal_conductivity": {"method": "Calculated by the harmonic theory of Allen and Feldman, in r²SCAN+rVV10 without spin, by our plane-wave PAW DFT code. That relaxed each cell's atoms again at its volume, to 0.003 eV/Å, and found its force constants by perturbation theory, at 500 eV and Γ. They were interpolated to 4×4×4 wavevectors, with the long-ranged forces of the Born charges. A mode's diffusivity sums its couplings to the others by the heat flux, and we gave that sum's delta function a Gaussian's standard deviation of 0.96 to 1.1 meV, which is four spacings of the lower half of the modes. The modes have Bose–Einstein statistics, and the structure is frozen at every temperature. Anharmonicity, the long free paths of sound waves, any electrons' heat and a film's interfaces are left out.", "known_error": "It usually reads low, and it failed its check on films. For about 55 bulk oxide glasses at room temperature, it gave a median 0.8 of the measured value, and 0.65 to 1.1 for eight in ten. About a quarter of those were measured as diffusivities, which we multiplied by our own heat capacities. For 19 oxide and nitride films the median was 0.8 too, but that range was 0.5 to 1.6, and it predicted the changes between one laboratory's films no better than assuming none. In–Zn and In–Ga–Zn oxides read 0.45 to 0.75, and no oxide of Hf or Zr could be checked. Other temperatures are nearly unchecked, and the cold values can be much lower still, as Si₃N₄'s was at 100 K.", "numerical_tests": "In tests on three to fourteen oxide cells each, other k-points, a higher cutoff or HSE06 moved the value at 300 K by under 2%. Twice the atoms moved Al₂O₃'s by 2%, and SiO₂'s by −1 ± 8%. VASP's force constants, with our own sum, agreed within 3% in two cells.", "cautions": ["Some of these results are doubtful; see the notes after them."], "at_300_k_w_per_m_k": 0.74, "its_standard_error_over_the_cells": 0.009, "by_cell_at_300_k_w_per_m_k": {"1": 0.729, "2": 0.768, "3": 0.758, "4": 0.752, "5": 0.717, "6": 0.716}, "thermal_diffusivity_at_300_k_mm2_per_s": 0.296, "by_temperature_w_per_m_k": {"100 K": 0.428, "150 K": 0.555, "200 K": 0.64, "250 K": 0.699, "300 K": 0.74, "400 K": 0.79, "500 K": 0.818, "600 K": 0.834}, "notes_on_the_results": {"cautions": ["In cells 2, 3 and 6, some interpolated modes away from Γ are imaginary, and are left out."]}}, "minimum_thermal_conductivity": {"method": "Cahill and Pohl's formula, for comparison, with the speeds of sound from Voigt's averages of VASP's r²SCAN+rVV10 elastic constants. For those a learned potential proposed how the ions follow a strain.", "known_error": "For about 75 oxides and nitrides, the value at 300 K was a median 1.0 times the measured one, and 0.7 to 1.6 for eight in ten. Such cells' Young's moduli average about a fifth under the measured ones, so the speeds are probably a tenth low.", "longitudinal_and_transverse_speeds_km_per_s": [4.75, 2.44], "at_300_k_w_per_m_k": 0.89, "at_high_temperature_w_per_m_k": 0.98}, "thermodynamics": {"method": "Our harmonic sums over the same r²SCAN+rVV10 modes of our DFT code, at constant volume.", "known_error": "They weren't checked against measurements. They leave out anharmonicity, expansion, the glass transition and the configurational entropy.", "heat_capacity_j_per_g_k": {"100 K": 0.183, "150 K": 0.264, "200 K": 0.327, "250 K": 0.373, "300 K": 0.407, "400 K": 0.451, "500 K": 0.476, "600 K": 0.491}, "vibrational_entropy_at_300_k_j_per_k_and_mole_of_atoms": 21.4, "zero_point_energy_mev_per_atom": 65.3}, "vibrations": {"method": "Our sums over the same harmonic r²SCAN+rVV10 modes and Allen–Feldman diffusivities of our DFT code, with the cells pooled. A participation ratio is 1 where all atoms share a mode's energy equally.", "known_error": "They weren't checked against measurements. In four cells of various glasses, VASP's wavenumbers agreed within about 5 cm⁻¹ (root mean square). So small a cell describes the lowest band poorly, and overstates a localised mode's participation ratio.", "columns": ["per cent of the modes", "their mean diffusivity in mm²/s", "per cent of the conductivity at 300 K", "their mean participation ratio at Γ", "per cent of the infrared intensity at Γ, by the Born charges of every cell"], "by_wavenumber_per_cm": {"0 to 50": [2.2, 0.801, 7.5, 0.17, 0.4], "50 to 100": [8.9, 0.457, 17.7, 0.28, 1.2], "100 to 150": [11.2, 0.392, 18.8, 0.32, 2.3], "150 to 200": [10.1, 0.346, 14.4, 0.38, 4.0], "200 to 250": [8.9, 0.285, 10.2, 0.39, 5.9], "250 to 300": [7.7, 0.221, 6.5, 0.37, 6.5], "300 to 350": [6.2, 0.18, 4.0, 0.3, 6.7], "350 to 400": [5.4, 0.179, 3.2, 0.24, 12.0], "400 to 450": [5.6, 0.199, 3.5, 0.23, 11.2], "450 to 500": [6.2, 0.229, 4.1, 0.25, 12.9], "500 to 550": [6.1, 0.23, 3.7, 0.24, 9.5], "550 to 600": [5.1, 0.197, 2.4, 0.19, 6.2], "600 to 650": [4.1, 0.171, 1.5, 0.14, 5.5], "650 to 700": [4.1, 0.147, 1.2, 0.13, 5.1], "700 to 750": [3.5, 0.107, 0.7, 0.1, 4.6], "750 to 800": [2.4, 0.067, 0.3, 0.06, 2.9], "800 to 850": [1.8, 0.059, 0.1, 0.05, 2.4], "850 to 900": [0.4, 0.014, 0.0, 0.02, 0.5], "950 to 1000": [0.1, 0.01, 0.0, 0.01, 0.1]}}, "dielectric_response": {"method": "Perturbation theory in r²SCAN+rVV10 by our DFT code, on a shifted 2×2×2 mesh, with the ions' part from the harmonic modes at Γ. One soft mode can dominate that part in a cell, so these are medians over every cell.", "known_error": "These weren't themselves checked against measurements. In 356 oxide cells both constants were a median 2% above those of a method in VASP, whose static constant erred by about 25% against measured oxides. That one was 1.6 to 1.8 times too high for five of nine films with much La or Zr, and only 0.4 to 0.6 of the four highest measured constants, those of Nb₂O₅, SrTa₂O₆, LaLuO₃ and a bismuth borate.", "electronic_dielectric_constant": 4.16, "static_dielectric_constant": 16.7, "mean_born_charges_e": {"Ge": 3.46, "In": 3.28, "O": -2.03, "Sn": 3.97, "Zn": 2.19}}, "run_times": ["r²SCAN+rVV10 relaxation, perturbation theory with a field and Allen–Feldman sums in our DFT code, 6 runs (98 to 105 atoms): 617 to 867 s each on 16 vCPUs (AMD EPYC, Intel Xeon)."]}